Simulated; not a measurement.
{"formula": "Mg2RhCu2", "space_group": "R-3m", "property": "relaxed structure and formation energy", "method": {"name": "r²SCAN", "program": "dft", "known_error": "On alloys and other crystals with few anions or none in our tests, it missed measured formation enthalpies by 0.05 eV per atom and volumes by 1.5% on average. Its competing phases and elements may have used any of our builds. Put on one zero, their energies agreed within 0.13 meV per atom in nine of ten, but about one magnetic run in fifty ended in another state."}, "notes": ["A learned potential took the relaxation's first steps, and DFT finished it. No distortion of lower symmetry was looked for, except any that an order of spins or orbitals brings, so the crystal may be unstable against one.", "The hull is built from a list of measured and predicted phases of these elements, in the same method. Most of those were relaxed by a learned potential and then loosely by DFT, which in a few left the potential's cell as it was.", "In our tests the cohesive energies of 22 transition metals missed by 0.4 eV per atom on average, and a compound carries its elements' errors in proportion.", "The states at the Fermi level are averaged over about 0.1 eV.", "The formation energy is relative to hcp Mg, fcc Rh and fcc Cu.", "Our list of phases has no other structure of this formula, so none was compared."], "values": {"formation_energy_eV_per_atom": -0.181, "energy_above_hull_meV_per_atom": 98, "cohesive_energy_eV_per_atom": 3.51, "band_gap_eV": 0.0, "states_at_fermi_level_per_eV_per_atom": 0.37, "unenhanced_sommerfeld_coefficient_mJ_per_K2_per_mol_of_atoms": 0.87, "density_g_per_cm3": 6.49, "volume_Å3_per_atom": 14.26, "magnetic_order": "none", "dimensions_of_bonding": 3, "is_polar": false, "nearest_neighbours_Å": {"Cu–Cu": 2.55, "Mg–Rh": 2.6}, "neighbours": {"Mg": "3 Rh at 2.60 Å, 7 Cu (3 at 2.67, 1 at 2.81 and 3 at 3.02 Å) and 4 Mg (1 at 2.83 and 3 at 3.01 Å)", "Rh": "6 Mg at 2.60 Å and 2 Cu at 2.64 Å", "Cu": "3 Cu at 2.55 Å, 1 Rh at 2.64 Å and 7 Mg (3 at 2.67, 1 at 2.81 and 3 at 3.02 Å)"}, "lowest_mixture_of_other_formulas": [{"formula": "Mg3Rh2Cu", "space_group": "Cmmm", "share_of_atoms": 0.6, "formation_energy_eV_per_atom": -0.401, "structure_is_from": "Alexandria"}, {"formula": "MgCu2", "space_group": "Fd-3m", "share_of_atoms": 0.3, "formation_energy_eV_per_atom": -0.126, "structure_is_from": "the Materials Project"}, {"formula": "Cu", "share_of_atoms": 0.1}], "energy_above_that_mixture_meV_per_atom": 98}, "structure": {"cell": {"a": 4.241, "c": 13.734}, "sites": [["Mg", "6c", 0, 0, 0.3969], ["Rh", "3a", 0, 0, 0], ["Cu", "6c", 0, 0, 0.1921]], "relaxed_in": "r²SCAN", "before_relaxation": {"source": "a calculated one from the Alexandria database", "space_group": "R-3m", "cell": {"a": 4.286, "c": 13.924}, "sites": [["Mg", "6c", 0, 0, 0.3966], ["Rh", "3a", 0, 0, 0], ["Cu", "6c", 0, 0, 0.1921]]}}, "notes_on_the_results": {"notes": ["No lower state came from starting with parallel or opposed spins."]}, "run_times": {"relaxation_and_ground_state": ["The learned potential PET-MAD, first guess at the structure, which DFT may not use (5 atoms): 10 s on 4 vCPUs (Intel Xeon).", "r²SCAN single point, 9 runs: from 4 s (5 atoms, 162 k-points, spin-polarised) to 10 s (10 atoms, 392 k-points, spin-polarised, light settings) on 4 vCPUs (AMD EPYC), summing to 50 s.", "r²SCAN single point, 2 runs (10 atoms, spin-polarised, light settings): 7 s (350 k-points) and 17 s (392 k-points) on 16 vCPUs.", "r²SCAN relaxation (5 atoms, 675 k-points, 5 steps): 7 s on 4 vCPUs (AMD EPYC).", "r²SCAN relaxation (5 atoms, 1,600 k-points, 4 steps): 7 s on 16 vCPUs (Intel Xeon).", "r²SCAN single point with band energies (5 atoms, 675 k-points, bands at 317 k-points): 9 s on 4 vCPUs (AMD EPYC).", "Together these used 13 vCPU-minutes."]}}